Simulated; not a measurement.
{"formula": "Ta2MnFe5B2", "space_group": "P4/mbm", "property": "orbital make-up of the electronic states", "method": {"name": "r²SCAN, with Löwdin's projections of the states", "program": "our DFT code", "known_error": "In our tests on 61 crystals, our DFT code and VASP agreed within 0.05 eV on a centre and 1 point on a share nine times in ten, but another choice of orbitals often changes a share by 10 to 60% of itself, and typically moves a centre by 0.1 eV, or by 0.3 for an early metal's d and 0.7 for a metal's p."}, "notes": ["Our DFT code projects the states on free atoms' orbitals, made orthogonal by Löwdin's method, and our own script averages over energy, so counts and shares are approximate.", "A shell's centre is the mean energy of the middle 80% of its filled states, over all its element's atoms, and its marks are the means around their 10% and 90% points. Its count includes its share of the bonds, so a formally empty shell has one too.", "Energies are from the Fermi level, and states are counted down to −12 eV, or −17 for Ta 5d and B 2p. A shell may have gaps between its marks, so its centre is a mean and needn't be a level. Weight in a distant band can pull a mark far out, and the centre too.", "Densities of states are of both spins, and are converged to about 5%, except beside narrow peaks and in dips. Those at the Fermi level are averaged over about 0.1 eV, so beside a steep edge they take in its tail.", "The rest of the states lies in shells that aren't named, such as most elements' outer s, or in no orbital, as between the atoms. Most metals' empty p shells aren't projected on, so their neighbours' counts and shares take in part of that weight.", "These states are calculated without spin–orbit coupling, which would split Ta 5d.", "The remaining notes are on the crystal's structure and ground state.", "r²SCAN puts the magnetic metals Cr, Fe and Co too low in energy beside many of their compounds, so one that has been made can seem unstable, most of all where that element is among its competing phases.", "r²SCAN can give a metal moments that are too large, or that the real one lacks, and can choose the wrong order."], "values": {"filled_shells": {"Ta 5d": {"electrons_per_atom": 4.0, "centre_eV": -3.03, "lower_mark_eV": -6.0, "upper_mark_eV": -0.9}, "Mn 3d": {"electrons_per_atom": 5.7, "centre_eV": -2.06, "lower_mark_eV": -4.0, "upper_mark_eV": -0.7}, "Fe 3d": {"electrons_per_atom": 6.8, "centre_eV": -2.21, "lower_mark_eV": -4.5, "upper_mark_eV": -0.6}, "B 2p": {"electrons_per_atom": 2.8, "centre_eV": -4.29, "lower_mark_eV": -6.6, "upper_mark_eV": -1.6}}, "states_at_the_fermi_level_per_eV_per_atom": 0.6, "mean_states_per_eV_per_atom_in_ranges_from_the_fermi_level": {"−1.5 to 0 eV": 1.17, "−0.3 to 0 eV": 0.72, "0 to 0.3 eV": 0.62, "0 to 1.5 eV": 0.59}, "shares_at_the_fermi_level_percent": {"Fe 3d": 67, "Ta 5d": 11, "Mn 3d": 10, "B 2p": 4, "the rest": 9}, "states_at_the_fermi_level_per_eV_per_atom_of_its_element": {"Ta 5d": 0.34, "Mn 3d": 0.58, "Fe 3d": 0.81, "B 2p": 0.11}}, "structure": {"cell": {"a": 8.501, "c": 3.023}, "sites": [["Ta", "4g", 0.1765, 0.6765, 0], ["Mn", "2a", 0, 0, 0], ["Fe", "2c", 0, 0.5, 0.5], ["Fe", "8j", 0.0669, 0.2179, 0.5], ["B", "4g", 0.3793, 0.8793, 0]], "relaxed_in": "r²SCAN", "starting_structure": "a calculated one from the Alexandria database"}, "ground_state": {"method": "r²SCAN", "program": "our DFT code", "energy_above_hull_meV_per_atom": 149, "magnetic_order": "antiferromagnetic"}, "notes_on_the_results": {"notes": ["Within 1.5 eV of the Fermi level the density of states, per eV and atom and averaged over about 0.1 eV, is highest (1.67) at −1.05 eV. Within 1.5 eV of the Fermi level it is lowest (0.25) at +0.60 eV."]}, "run_times": {"this_property": ["Our DFT code, r²SCAN single point with density of states (20 atoms, 240 k-points, 1,408-point k-mesh for the density of states, spin-polarised): 3.6 min on 16 vCPUs (AMD EPYC)."]}}